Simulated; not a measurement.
{"formula": "Sc3ZnO", "space_group": "P6_3/m", "property": "orbital make-up of the electronic states", "method": {"name": "r²SCAN, with Löwdin's projections of the states", "program": "our DFT code", "known_error": "In our tests on 61 crystals, our DFT code and VASP agreed within 0.05 eV on a centre and 1 point on a share nine times in ten, but another choice of orbitals often changes a share by 10 to 60% of itself, and typically moves a centre by 0.1 eV, or by 0.3 for an early metal's d and 0.7 for a metal's p."}, "notes": ["Our DFT code projects the states on free atoms' orbitals, made orthogonal by Löwdin's method, and our own script averages over energy, so counts and shares are approximate.", "A shell's centre is the mean energy of the middle 80% of its filled states, over all its element's atoms, and its marks are the means around their 10% and 90% points. Its count includes its share of the bonds, so a formally empty shell has one too.", "What a shell has below the lowest energy that is counted, as in the 2s bands of N, O and F, is left out, so its count can be short.", "In our tests against measurement (in arXiv:1505.05245 and arXiv:2007.11150), r²SCAN put the d states of Zn and Cd 1.6 to 3.2 eV too high.", "Energies are from the Fermi level, and states are counted down to −12 eV, or −17 for Zn 3d. A shell may have gaps between its marks, so its centre is a mean and needn't be a level. Weight in a distant band can pull a mark far out, and the centre too.", "Densities of states are of both spins, and are converged to about 5%, except beside narrow peaks and in dips. Those at the Fermi level are averaged over about 0.1 eV, so beside a steep edge they take in its tail.", "The rest of the states lies in shells that aren't named, such as most elements' outer s, or in no orbital, as between the atoms. Most metals' empty p shells aren't projected on, so their neighbours' counts and shares take in part of that weight.", "The d shell of Sc is wide enough to take in part of the neighbours' states, so its weight in the filled states and at the Fermi level can be too high.", "The remaining notes are on the crystal's structure and ground state.", "r²SCAN can give a metal moments that are too large, or that the real one lacks, and can choose the wrong order."], "caution": "The crystal's structure or ground state is in some doubt; see the notes after the results.", "structure": {"cell": {"a": 6.107, "c": 5.167}, "sites": [["Sc", "6h", 0.3364, 0.1336, 0.25], ["Zn", "2c", "1/3", "2/3", 0.25], ["O", "2b", 0, 0, 0]], "relaxed_in": "r²SCAN", "starting_structure": "a calculated one from the Alexandria database"}, "values": {"filled_shells": {"Sc 3d": {"electrons_per_atom": 1.9, "centre_eV": -1.73, "lower_mark_eV": -6.3, "upper_mark_eV": -0.3}, "Zn 3d": {"electrons_per_atom": 9.9, "centre_eV": -6.9, "lower_mark_eV": -7.0, "upper_mark_eV": -6.8}, "O 2p": {"electrons_per_atom": 5.0, "centre_eV": -6.55, "lower_mark_eV": -7.4, "upper_mark_eV": -4.9}}, "states_at_the_fermi_level_per_eV_per_atom": 0.29, "mean_states_per_eV_per_atom_in_ranges_from_the_fermi_level": {"−1.5 to 0 eV": 0.65, "−0.3 to 0 eV": 0.46, "0 to 0.3 eV": 0.37, "0 to 1.5 eV": 0.73}, "shares_at_the_fermi_level_percent": {"Sc 3d": 91, "O 2p": 1, "Zn 3d": 1, "the rest": 7}, "states_at_the_fermi_level_per_eV_per_atom_of_its_element": {"Sc 3d": 0.44, "Zn 3d": 0.014, "O 2p": 0.015}}, "ground_state": {"method": "r²SCAN", "program": "our DFT code", "energy_above_hull_meV_per_atom": 62, "magnetic_order": "ferromagnetic", "kind_of_order_is_decided_in_this_method": false}, "notes_on_the_results": {"notes": ["Within 1.5 eV of the Fermi level the density of states, per eV and atom and averaged over about 0.1 eV, is highest (1.23) at +1.45 eV. Within 1.5 eV of the Fermi level it is lowest (0.29) at the Fermi level.", "The remaining notes are on the crystal's structure and ground state.", "The crystal lies 62 meV per atom above another structure of this formula, one from OQMD in space group Pm-3m.", "The magnetic order is undecided, since a rougher run with opposed spins, which are slight within the atomic spheres, ended near or below parallel spins and wasn't followed up."]}, "run_times": {"this_property": ["Our DFT code, r²SCAN single point with density of states (10 atoms, 7×7×7 k-mesh, 13×13×13 k-mesh for the density of states, spin-polarised): 26 s on 16 vCPUs (AMD EPYC)."]}}